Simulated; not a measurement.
{"formula": "Rb3CrPu2Se6", "space_group": "C2/m", "property": "relaxed structure and formation energy", "method": {"name": "r²SCAN+rVV10", "program": "dft", "known_error": "On compounds of Pa to Cm in our tests, with or without rVV10, it missed over 50 measured formation enthalpies by 0.07 to 0.08 eV per atom and 147 volumes by 2.2% on average."}, "notes": ["A learned potential took the relaxation's first steps, and DFT finished it. No distortion of lower symmetry was looked for, except any that an order of spins or orbitals brings, so the crystal may be unstable against one.", "The values with spin–orbit coupling rest on a further run, with no atom moved and the spins started along c. All the others leave it out. With Pa to Cm we haven't tested the coupling's effect on the formation energy against measurement, and it can differ much between functionals and between programs.", "The hull is built from a list of measured and predicted phases of these elements, in the same method. Most of those were relaxed by a learned potential and then loosely by DFT, which in a few left the potential's cell as it was.", "In our tests the cohesive energies of 22 transition metals missed by 0.4 eV per atom on average, and a compound carries its elements' errors in proportion.", "In our tests the cohesive energies of Th to Cm missed by up to 1 eV per atom.", "The density takes Pu's mass number as 244.", "A label such as Rb1 counts that element's sites, in the structure's order.", "Our list of phases has no other structure of this formula, so none was compared.", "A partly filled 5f shell has several states in r²SCAN, and a calculation can end in one that is up to 0.1 eV per atom above the lowest, with another gap and another ranking of the magnetic orders.", "The moments on plutonium are the spins alone, without the orbital moment, which opposes the spin and is usually as large or larger. The real moments on plutonium, and their order, may be quite different, or they may vanish. With five 5f electrons plutonium's real moment is about 1 μB at most, and with six it is zero, so a larger spin here doesn't mean a larger real moment.", "Plutonium has no stable isotope, so this crystal is radioactive.", "Its two gaps alone don't show whether spin–orbit coupling has inverted the bands.", "r²SCAN+rVV10 can choose the wrong magnetic order, or give one to a crystal that really has none."], "caution": "Some of these results are doubtful; see the notes after them.", "structure": {"cell": {"a": 7.161, "b": 12.602, "c": 8.188, "beta": 107.34}, "sites": [["Rb", "2a", 0, 0, 0], ["Rb", "4g", 0, 0.3257, 0], ["Cr", "2d", 0, 0.5, 0.5], ["Pu", "4h", 0, 0.165, 0.5], ["Se", "4i", 0.2588, 0, 0.6942], ["Se", "8j", 0.2149, 0.3478, 0.6883]], "relaxed_in": "r²SCAN+rVV10", "before_relaxation": {"source": "a calculated one from the Alexandria database", "space_group": "C2/m", "cell": {"a": 7.223, "b": 12.518, "c": 8.293, "beta": 106.96}, "sites": [["Rb", "2a", 0, 0, 0], ["Rb", "4g", 0, 0.33, 0], ["Cr", "2d", 0, 0.5, 0.5], ["Pu", "4h", 0, 0.1663, 0.5], ["Se", "4i", 0.2503, 0, 0.6886], ["Se", "8j", 0.2188, 0.3436, 0.6871]]}}, "values": {"formation_energy_eV_per_atom": -1.536, "energy_above_hull_meV_per_atom": 46, "cohesive_energy_eV_per_atom": 4.02, "band_gap_eV": 0.4, "gap_is_direct": false, "least_direct_gap_eV": 0.46, "density_g_per_cm3": 5.98, "volume_Å3_per_atom": 29.39, "magnetic_order": "ferromagnetic", "kind_of_order_is_decided_in_this_method": false, "net_moment_μB_per_formula_unit": 13.0, "formation_energy_with_spin_orbit_eV_per_atom": -1.524, "band_gap_with_spin_orbit_eV": 0.3, "dimensions_of_bonding": 3, "is_polar": false, "nearest_neighbours_Å": {"Cr–Se": 2.65, "Pu–Se": 2.91, "Rb–Se": 3.35}, "neighbours": {"Rb1": "6 Se (4 at 3.35 and 2 at 3.53 Å)", "Rb2": "6 Se (2 at 3.36, 2 at 3.39 and 2 at 3.52 Å)", "Cr": "6 Se (4 at 2.65 and 2 at 2.67 Å) [CrSe₆ octahedron]", "Pu": "6 Se (2 at 2.91, 2 at 2.92 and 2 at 2.94 Å) [PuSe₆ octahedron, angles 77 to 97°]", "Se1": "1 Cr at 2.67 Å, 2 Pu at 2.92 Å and 3 Rb (2 at 3.39 and 1 at 3.53 Å)", "Se2": "1 Cr at 2.65 Å, 2 Pu at 2.91 and 2.94 Å and 3 Rb (1 at 3.35, 1 at 3.36 and 1 at 3.52 Å)"}, "lowest_mixture_of_other_formulas": [{"formula": "RbPuSe2", "space_group": "R-3m", "share_of_atoms": 0.667, "formation_energy_eV_per_atom": -1.82, "structure_is_by_analogy": true}, {"formula": "RbCrSe2", "space_group": "R-3m", "share_of_atoms": 0.333, "formation_energy_eV_per_atom": -1.104, "structure_is_by_analogy": true}], "energy_above_that_mixture_meV_per_atom": 46}, "notes_on_the_results": {"notes": ["Through its 6 Se, Cr shares edges with 6 Pu. Through its 6 Se, Pu shares edges with 3 Cr and 3 Pu. That count leaves out Rb.", "The formation energy is relative to bcc Rb, antiferromagnetic bcc Cr, distorted δ-Pu (not its usual form, antiferromagnetic in r²SCAN+rVV10, unlike the real metal) and trigonal Se.", "The magnetic order is undecided, since the states that were compared may fill their orbitals differently.", "The band gap is indirect, from Γ to a point near k = (0.54, 0, −0.51). Both edges of the gap belong to the majority spin. The least direct gap within one spin lies at Γ. r²SCAN puts the filled 5f levels of plutonium too high and the empty ones too low, so the real gap may be much wider than r²SCAN's. Here k is in the reciprocal axes of the conventional cell."]}, "run_times": {"relaxation_and_ground_state": ["The learned potential PET-OMat, first guess at the structure, which DFT may not use (12 atoms): 12 s on 4 vCPUs (Intel Xeon).", "r²SCAN+rVV10 single point (12 atoms, 30 k-points, spin-polarised): 3.0 min on 4 vCPUs (Intel Xeon).", "r²SCAN+rVV10 single point, 16 runs (spin-polarised): from 63 s (24 atoms, 32 k-points, light settings) to 50 min (24 atoms, 54 k-points) on 16 vCPUs, summing to 2.2 h.", "r²SCAN+rVV10 relaxation, 2 runs (spin-polarised): 6.2 min (12 atoms, 4×4×4 k-mesh, 6 steps) and 12 min (24 atoms, 30 k-points, 9 steps) on 16 vCPUs.", "r²SCAN+rVV10 relaxation (24 atoms, 30 k-points, spin-polarised, 9 steps): 47 min on 32 vCPUs (Intel Xeon).", "r²SCAN+rVV10 single point with band energies, 4 runs (12 atoms, spin-polarised): from 78 s (40 k-points, bands at 14 k-points) to 3.2 min (108 k-points, bands at 112 k-points) on 16 vCPUs (Intel Xeon), summing to 9.7 min.", "r²SCAN+rVV10+SOC single point with band energies, 2 runs (12 atoms, 40 k-points): 3.7 min (bands at 14 k-points) and 23 min (with a search for the band edges over many further k-points) on 16 vCPUs (Intel Xeon).", "Together these used 74 vCPU-hours."]}}